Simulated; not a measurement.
{"formula": "BaCr2O4", "space_group": "Pmmn", "property": "orbital make-up of the electronic states", "method": {"name": "r²SCAN+U (U = 1 eV on Cr), with Löwdin's projections of the states", "program": "our DFT code", "known_error": "In our tests on eleven compounds of Cr to Ni, VASP's U, which acts on other orbitals than our DFT code's, gave the d states 1 to 9 points more of the valence edge, in one made the lowest empty state another band's, and moved the d states' centre up by up to 0.4 eV and the anion's p down by up to 0.6 in the five where those were compared, while another choice of orbitals often changes a share by 10 to 60% of itself."}, "notes": ["Our DFT code projects the states on free atoms' orbitals, made orthogonal by Löwdin's method, and our own script averages over energy, so counts and shares are approximate.", "A shell's centre is the mean energy of the middle 80% of its filled states, over all its element's atoms, and its marks are the means around their 10% and 90% points. Its count includes its share of the bonds, so a formally empty shell has one too.", "What a shell has below the lowest energy that is counted, as in the 2s bands of N, O and F, is left out, so its count can be short.", "Energies are from the valence-band top, and states are counted down to −12 eV, or −17 for Ba 5p. A shell may have gaps between its marks, so its centre is a mean and needn't be a level. Weight in a distant band can pull a mark far out, and the centre too.", "The U lowers the filled states of the shell that it acts on and raises the empty ones, so these figures depend on its size.", "The shares of the highest filled and the lowest empty state are means over any states that are degenerate with them. Those within 0.3 eV can differ, since a flatter band nearby can outweigh that state.", "The rest of the states lies in shells that aren't named, such as most elements' outer s, or in no orbital, as between the atoms. Most metals' empty p shells aren't projected on, so their neighbours' counts and shares take in part of that weight.", "The empty d shell of Ba is projected on for the shares, and not for the counts.", "The d shell of Ba is wide enough to take in part of the neighbours' states, so its weight in the filled states can be too high.", "These states are calculated without spin–orbit coupling, which would split Ba 5p.", "The remaining notes are on the crystal's structure and ground state.", "In our tests on oxides, the gap in r²SCAN with a U missed measured ones by 0.5 eV on average, and was about as often too wide as too narrow.", "r²SCAN+U can choose the wrong magnetic order, or give one to a crystal that really has none."], "caution": "The crystal's structure or ground state is in some doubt; see the notes after the results.", "values": {"filled_shells": {"Ba 5p": {"electrons_per_atom": 5.8, "centre_eV": -11.98, "lower_mark_eV": -12.5, "upper_mark_eV": -10.5}, "Cr 3d": {"electrons_per_atom": 4.1, "centre_eV": -2.16, "lower_mark_eV": -5.0, "upper_mark_eV": -0.3}, "O 2p": {"electrons_per_atom": 5.1, "centre_eV": -3.32, "lower_mark_eV": -5.0, "upper_mark_eV": -1.3}}, "shares_within_0.3_eV_of_the_valence_band_top_percent": {"Cr 3d": 63, "O 2p": 32, "Ba 5d": 1, "the rest": 4}, "shares_within_0.3_eV_of_the_conduction_band_bottom_percent": {"Ba 5d": 51, "Cr 3d": 15, "O 2p": 7, "the rest": 27}, "shares_of_the_highest_filled_state_percent": {"Cr 3d": 58, "O 2p": 37, "Ba 5d": 2, "the rest": 4}, "shares_of_the_lowest_empty_state_percent": {"Ba 5d": 47, "Cr 3d": 10, "O 2p": 5, "the rest": 37}}, "structure": {"origin_choice": 2, "cell": {"a": 5.926, "b": 12.321, "c": 5.171}, "sites": [["Ba", "2a", 0.25, 0.25, 0.1323], ["Ba", "2b", 0.25, 0.75, 0.4437], ["Cr", "4c", 0, 0, 0], ["Cr", "4e", 0.25, 0.0052, 0.5022], ["O", "4e", 0.25, 0.086, 0.8311], ["O", "4e", 0.25, 0.5803, 0.1685], ["O", "8g", -0.0029, 0.0871, 0.3335]], "relaxed_in": "r²SCAN+U (U = 1 eV on Cr)", "starting_structure": "a measured one from the Crystallography Open Database"}, "ground_state": {"method": "r²SCAN+U", "program": "our DFT code", "energy_above_hull_meV_per_atom": 0, "magnetic_order": "antiferromagnetic"}, "notes_on_the_results": {"notes": ["The highest energy at which Ba 5p holds most of the states is −11.53 eV, and the next band begins 5.55 eV above that.", "The remaining notes are on the crystal's structure and ground state.", "In its magnetic order, a distortion shifts atoms by up to 0.05 Å, which is averaged out in the structure that is given."]}, "run_times": {"this_property": ["Our DFT code, r²SCAN+U single point with density of states, 2 runs (28 atoms, 75 k-points, 550-point k-mesh for the density of states, spin-polarised): 5.0 to 5.7 min each on 16 vCPUs (AMD EPYC).", "Of these, the runs added for the analysis of the shells (methods run: r²SCAN+U) used 79 vCPU-minutes.", "Of these, the runs added for the analysis of the band edges (methods run: r²SCAN+U) used 91 vCPU-minutes.", "A calculation may also rest on runs that weren't added for it."]}}